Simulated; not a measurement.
{"material": "amorphous Al₆₁Sr₂₅Ti₁₄ oxide", "nominal_atomic_percent": {"Al": 24.95, "O": 59.1, "Sr": 10.22, "Ti": 5.73}, "how_its_cells_were_made": "The learned potential PET-MAD-S 1.6 cooled 6 melts of about 100 atoms (starting temperature 2900 to 3800 K) at 64 to 84 K/ps, with its pressure corrected to DFT's, to 45% of their starting temperature, and then to 300 K in a few ps. VASP, in r²SCAN+rVV10 without spin, then relaxed each glass's atoms and volume at 0 K. Springs kept the hot anions from pairing. So fast a quench leaves more disorder than a real glass has, and the composition may really crystallise or unmix.", "cell": "Number 2 of 6. One cell's values scatter about the glass's.", "atoms_in_the_cell": {"Al": 26, "O": 61, "Sr": 10, "Ti": 6}, "structure": {"method": "A learned potential's quench, last relaxed in r²SCAN+rVV10 by our DFT code.", "cubic_cell_side_angstrom": 10.882, "positions_angstrom": {"Al": [[5.47, 10.44, 3.82], [10.33, 5.19, 1.75], [2.91, 6.26, 6.22], [10.64, 6.76, 6.43], [9.1, 3.43, 3.86], [6.61, 3.9, 6.36], [1.35, 7.32, 8.85], [2.94, 9.04, 6.78], [7.34, 8.67, 8.81], [4.32, 10.14, 9.02], [10.71, 4.67, 9.87], [8.13, 7.04, 0.33], [8.21, 5.69, 8.35], [5.18, 8.73, 0.4], [10.85, 1.64, 9.4], [10.69, 8.21, 0.62], [7.2, 1.13, 5.64], [1.75, 0.56, 7.6], [9.15, 10.39, 10.71], [9.92, 8.53, 3.53], [5.21, 3.15, 1.35], [7.34, 9.41, 2.12], [6.06, 9.57, 6.3], [4.38, 2.19, 10.12], [6.2, 4.24, 3.88], [3.93, 0.08, 1.6]], "O": [[2.41, 2.19, 7.43], [10.18, 10.31, 3.83], [4.73, 0.95, 9.0], [5.97, 2.8, 10.65], [9.23, 5.85, 6.93], [5.89, 5.94, 3.46], [9.71, 2.13, 2.54], [10.84, 3.95, 0.57], [2.12, 10.71, 1.54], [9.04, 4.55, 9.36], [8.29, 8.26, 3.1], [3.87, 0.19, 3.39], [2.0, 10.46, 6.17], [8.53, 1.8, 4.66], [7.24, 10.69, 3.57], [4.82, 6.59, 6.01], [3.27, 4.89, 7.38], [0.38, 3.28, 8.83], [1.24, 5.6, 9.31], [4.45, 4.73, 1.44], [10.11, 7.83, 5.13], [7.11, 5.59, 0.78], [2.12, 3.1, 3.84], [1.14, 5.75, 6.05], [5.3, 3.64, 5.26], [0.28, 8.2, 2.33], [2.87, 8.07, 5.27], [6.7, 8.02, 1.09], [7.55, 10.61, 6.61], [1.45, 1.16, 10.22], [5.59, 8.84, 4.67], [8.33, 10.79, 1.39], [8.46, 9.96, 9.11], [2.47, 10.16, 8.69], [2.75, 7.51, 7.77], [0.91, 5.36, 2.67], [4.02, 1.8, 1.01], [9.34, 1.33, 10.19], [0.07, 7.84, 7.79], [3.3, 3.51, 9.8], [4.56, 9.59, 7.29], [4.15, 7.59, 2.47], [9.97, 6.42, 0.51], [8.96, 4.67, 2.61], [5.57, 0.49, 5.37], [7.71, 4.31, 4.91], [8.98, 8.61, 0.34], [0.02, 0.81, 7.84], [4.6, 7.06, 10.88], [10.57, 3.88, 4.75], [5.53, 10.04, 1.79], [1.35, 8.08, 10.48], [5.82, 9.21, 9.6], [10.87, 10.05, 0.11], [7.74, 7.04, 9.42], [6.76, 5.02, 7.66], [6.37, 3.06, 2.61], [6.94, 8.22, 7.17], [3.8, 9.9, 10.84], [3.05, 5.68, 4.41], [7.3, 2.4, 6.91]], "Sr": [[2.5, 6.34, 1.1], [1.85, 9.65, 3.75], [1.3, 2.25, 1.7], [7.15, 1.15, 8.9], [7.59, 6.91, 5.1], [9.8, 9.8, 6.83], [5.03, 6.48, 8.46], [9.76, 3.3, 6.86], [3.63, 1.94, 5.29], [8.25, 3.26, 0.66]], "Ti": [[1.76, 10.26, 10.65], [8.94, 0.6, 3.14], [1.38, 4.64, 4.28], [2.28, 3.81, 8.38], [4.36, 7.11, 4.29], [5.56, 6.22, 1.5]]}}, "density": {"method": "The volume that VASP's r²SCAN+rVV10 gave after the learned potential's quench.", "known_error": "It was 4% from the measured density (root mean square) in 45 oxide glasses and dense films.", "g_per_cm3": 3.66}, "thermal_conductivity": {"method": "Calculated by the harmonic theory of Allen and Feldman, in r²SCAN+rVV10 without spin, by our plane-wave PAW DFT code. That relaxed the cell's atoms again at its volume, to 0.003 eV/Å, and found its force constants by perturbation theory, at 500 eV and Γ. They were interpolated to 4×4×4 wavevectors, with the long-ranged forces of the Born charges. A mode's diffusivity sums its couplings to the others by the heat flux, and we gave that sum's delta function a Gaussian's standard deviation of 1.3 meV, which is four spacings of the lower half of the modes. The modes have Bose–Einstein statistics, and the structure is frozen at every temperature. Anharmonicity, the long free paths of sound waves, any electrons' heat and a film's interfaces are left out.", "known_error": "It usually reads low, and it failed its check on films. For about 55 bulk oxide glasses at room temperature, it gave a median 0.8 of the measured value, and 0.65 to 1.1 for eight in ten. About a quarter of those were measured as diffusivities, which we multiplied by our own heat capacities. For 19 oxide and nitride films the median was 0.8 too, but that range was 0.5 to 1.6, and it predicted the changes between one laboratory's films no better than assuming none. In–Zn and In–Ga–Zn oxides read 0.45 to 0.75, and no oxide of Hf or Zr could be checked. Other temperatures are nearly unchecked, and the cold values can be much lower still, as Si₃N₄'s was at 100 K.", "at_300_k_w_per_m_k": 0.985, "along_x_y_and_z_at_300_k_w_per_m_k": [0.939, 0.977, 1.04], "by_temperature_w_per_m_k": {"100 K": 0.446, "150 K": 0.648, "200 K": 0.797, "250 K": 0.906, "300 K": 0.985, "400 K": 1.09, "500 K": 1.15, "600 K": 1.18}}, "dielectric_response": {"method": "Perturbation theory in r²SCAN+rVV10 by our DFT code, on a shifted 2×2×2 mesh, with the ions' part from the harmonic modes at Γ. One soft mode can dominate that part in a cell.", "known_error": "These weren't themselves checked against measurements. In 356 oxide cells both constants were a median 2% above those of a method in VASP, whose static constant erred by about 25% against measured oxides. That one was 1.6 to 1.8 times too high for five of nine films with much La or Zr, and only 0.4 to 0.6 of the four highest measured constants, those of Nb₂O₅, SrTa₂O₆, LaLuO₃ and a bismuth borate.", "electronic_dielectric_constant": 3.16, "static_dielectric_constant": 12.4, "mean_born_charges_e": {"Al": 2.73, "O": -1.99, "Sr": 2.52, "Ti": 4.15}}, "run_times": ["r²SCAN+rVV10 relaxation, perturbation theory with a field and Allen–Feldman sums in our DFT code (103 atoms): 447 s on 16 vCPUs (AMD EPYC)."]}